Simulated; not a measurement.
{"formula": "InAl11O17", "space_group": "P6_3/mmc", "property": "surface energy and band edges", "of": {"face": "(0 0 0 1)", "terminations": ["InO, with Al at 1.71 Å beneath it as cut", "Al, with 3 O at 0.72 Å beneath it as cut"]}, "method": {"name": "r²SCAN on a slab", "program": "dft"}, "notes": ["The cut breaks 11.1 In–O (2.91 Å) and 3.7 Al–O (1.71 Å) bonds per nm², for the two new faces together.", "The slab's two sides differ, so its energy and stress are their means, and any pair of numbers is in the order of the terminations.", "The slab is bare and stoichiometric. A learned potential (PET-OMat) chose its cut.", "The remaining notes are on the crystal's structure and ground state.", "The gap in r²SCAN is typically 20 to 30% too narrow, by our tests."], "caution": "Some of these results are doubtful; see the notes after them.", "values": {"mean_surface_energy_J_per_m2": null, "ionisation_energy_eV": null, "electron_affinity_eV": null}, "structure": {"cell": {"a": 5.597, "c": 22.855}, "sites": [["In", "2c", "1/3", "2/3", 0.25], ["Al", "2a", 0, 0, 0], ["Al", "4f", "1/3", "2/3", 0.5247], ["Al", "4f", "1/3", "2/3", 0.6752], ["Al", "12k", 0.1673, 0.3346, 0.1053], ["O", "2d", "1/3", "2/3", 0.75], ["O", "4e", 0, 0, 0.1396], ["O", "4f", "1/3", "2/3", 0.0548], ["O", "12k", 0.157, 0.314, 0.5491], ["O", "12k", 0.4985, 0.997, 0.1436]], "relaxed_in": "r²SCAN", "starting_structure": "a calculated one from the Materials Project", "slab": {"atoms": 232, "thickness_A": 45.7, "surface_cell": {"a": 5.6, "b": 9.69, "gamma": 90.0}}}, "ground_state": {"method": "r²SCAN", "program": "dft", "energy_above_hull_meV_per_atom": 38, "magnetic_order": "none"}, "notes_on_the_results": {"notes": ["As cut, the slab has an electric field inside, from a polar cut or from charge that passes between its sides, and it wasn't relaxed. Another termination of this face needn't have one. Such a field tilts a slab's levels, and makes its energy depend on its thickness. So its figures are unreliable, and none is given as a value."], "on_the_method": {"known_error": "None applies, since it gives no value."}}, "run_times": {"this_property": ["The learned potential PET-OMat, first guess at the structure, which DFT may not use (58 atoms): 18 s on 4 vCPUs (AMD EPYC).", "The learned potential PET-OMat, screening and relaxations of candidate slabs, 6 runs: from 9 s (at most 128 atoms) to 20 min (at most 200 atoms, 5 faces) on 16 vCPUs, summing to 51 min.", "r²SCAN single point, 17 runs: from 23 s (174 atoms, 3 k-points, cell with vacuum) to 27 min (290 atoms, 30 k-points, cell with vacuum) on 16 vCPUs (AMD EPYC), summing to 1.9 h.", "r²SCAN single point, 2 runs (58 atoms): 45 s (20 k-points) and 45 s (24 k-points) on 4 vCPUs.", "r²SCAN relaxation in a fixed cell, 7 runs (cell with vacuum): from 45 s (174 atoms, 3 k-points, 7 steps) to 17 min (290 atoms, 14 k-points, 8 steps) on 16 vCPUs (AMD EPYC), summing to 29 min.", "r²SCAN single point with band energies, 2 runs (cell with vacuum): 3.5 min (290 atoms, 4 k-points, bands at 13 k-points) and 5.3 min (232 atoms, 12 k-points, bands at 18 k-points) on 16 vCPUs (AMD EPYC).", "r²SCAN single point with band energies (58 atoms, 16 k-points, bands at 1 k-point): 16 s on 4 vCPUs (AMD EPYC).", "HSE06 single point with band energies (58 atoms, 16 k-points, bands at 1 k-point): 41 s on 16 vCPUs (AMD EPYC).", "HSE06 single point, 2 runs (cell with vacuum): 3.1 min (116 atoms, 6 k-points) and 3.2 min (174 atoms, 3 k-points) on 16 vCPUs (AMD EPYC).", "Together these used 57 vCPU-hours.", "These runs were for 5 cuts of its faces together."]}}